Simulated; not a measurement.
{"formula": "NaAg(NO2)2", "space_group": "Fdd2", "property": "Raman spectrum", "method": {"name": "harmonic modes at Γ, from force constants, Born charges and Raman tensors by perturbation theory in r²SCAN, with Placzek's formula for a powder's areas at 532 nm and 300 K, off resonance", "program": "The DFT code, with our own scripts for the modes, their symmetries and their areas", "known_error": "In our tests on 40 insulators, half of 110 measured Raman lines were met within 1.4%, and nine in ten within 7%; the line of largest area was the one that is measured strongest in 8 of 10 crystals (whose spectra we took from memory), and no efficiency was set against a measured one."}, "notes": ["Strongest means of largest area. Widths aren't calculated, and a narrow line may stand taller.", "Only a few kinds of bond are examined in naming a mode's motion, so it may also stretch others.", "Stability away from Γ wasn't calculated.", "The remaining notes are on the crystal's structure and ground state.", "r²SCAN puts Cu's and Ag's filled d levels too high, so such a compound's gap is typically 0.8 to 1.5 eV too narrow, and can close."], "caution": "Some of these results are doubtful; see the notes after them.", "values": {"lines_allowed_by_symmetry": 45, "strongest_line_cm-1": 111, "strongest_line_percent_of_area": 26, "strongest_line_efficiency_1e-9_per_cm_per_sr": 680, "total_efficiency_1e-9_per_cm_per_sr": 2600, "lines": [{"frequency_cm-1": 37, "symmetry": "B2", "area_percent_of_strongest": null, "kinetic_energy_and_motion": "Ag 96%"}, {"frequency_cm-1": 45, "symmetry": "B1", "area_percent_of_strongest": null, "kinetic_energy_and_motion": "Ag 93%"}, {"frequency_cm-1": 49, "symmetry": "B1", "area_percent_of_strongest": null, "kinetic_energy_and_motion": "Ag 49%, O 25%, N 16%"}, {"frequency_cm-1": 60, "symmetry": "B2", "area_percent_of_strongest": 2, "kinetic_energy_and_motion": "Ag 49%, O 29%"}, {"frequency_cm-1": 81, "symmetry": "A2", "area_percent_of_strongest": 3, "kinetic_energy_and_motion": "Ag 67%, O 21%"}, {"frequency_cm-1": 82, "symmetry": "A1", "area_percent_of_strongest": 6, "kinetic_energy_and_motion": "O 99%; turns NO₂ groups"}, {"frequency_cm-1": 84, "symmetry": "B1", "area_percent_of_strongest": 2, "kinetic_energy_and_motion": "O 65%, Na 17%; shifts NO₂ groups"}, {"frequency_cm-1": 88, "symmetry": "B2", "area_percent_of_strongest": 14, "kinetic_energy_and_motion": "O 53%, Na 26%, N 20%; shifts NO₂ groups"}, {"frequency_cm-1": 97, "symmetry": "B1", "area_percent_of_strongest": 3, "kinetic_energy_and_motion": "O 64%, N 18%, Na 16%; shifts NO₂ groups"}, {"frequency_cm-1": 102, "symmetry": "B1", "area_percent_of_strongest": 7, "kinetic_energy_and_motion": "O 59%, N 30%; shifts NO₂ groups"}, {"frequency_cm-1": 111, "symmetry": "A2", "area_percent_of_strongest": 100, "kinetic_energy_and_motion": "O 100%; turns NO₂ groups"}, {"frequency_cm-1": 113, "symmetry": "B2", "area_percent_of_strongest": 18, "kinetic_energy_and_motion": "O 61%, N 31%; shifts NO₂ groups"}, {"frequency_cm-1": 117, "symmetry": "A1", "area_percent_of_strongest": 79, "kinetic_energy_and_motion": "O 92%; turns NO₂ groups"}, {"frequency_cm-1": 129, "symmetry": "B2", "area_percent_of_strongest": 5, "kinetic_energy_and_motion": "O 63%, N 24%; shifts NO₂ groups"}, {"frequency_cm-1": 131, "symmetry": "A2", "area_percent_of_strongest": 32, "kinetic_energy_and_motion": "O 91%; turns NO₂ groups"}, {"frequency_cm-1": 151, "symmetry": "B2", "area_percent_of_strongest": 2, "kinetic_energy_and_motion": "O 78%; turns NO₂ groups"}, {"frequency_cm-1": 168, "symmetry": "B1", "area_percent_of_strongest": "<1", "kinetic_energy_and_motion": "O 63%, N 19%, Na 17%"}, {"frequency_cm-1": 176, "symmetry": "A1", "area_percent_of_strongest": 12, "kinetic_energy_and_motion": "Na 71%, Ag 21%"}, {"frequency_cm-1": 182, "symmetry": "A2", "area_percent_of_strongest": "<1", "kinetic_energy_and_motion": "Na 88%"}, {"frequency_cm-1": 182, "symmetry": "B2", "area_percent_of_strongest": 2, "kinetic_energy_and_motion": "Na 56%, O 35%"}, {"frequency_cm-1": 189, "symmetry": "B1", "area_percent_of_strongest": 2, "kinetic_energy_and_motion": "O 47%, Na 41%"}, {"frequency_cm-1": 193, "symmetry": "B1", "area_percent_of_strongest": "<1", "kinetic_energy_and_motion": "O 69%, Na 21%; turns NO₂ groups"}, {"frequency_cm-1": 199, "symmetry": "B2", "area_percent_of_strongest": 1, "kinetic_energy_and_motion": "O 47%, Na 33%, N 20%"}, {"frequency_cm-1": 205, "symmetry": "B1", "area_percent_of_strongest": "<1", "kinetic_energy_and_motion": "Na 55%, O 28%, N 16%"}, {"frequency_cm-1": 213, "symmetry": "A1", "area_percent_of_strongest": 15, "kinetic_energy_and_motion": "O 74%, N 23%; shifts NO₂ groups"}, {"frequency_cm-1": 215, "symmetry": "A2", "area_percent_of_strongest": "<1", "kinetic_energy_and_motion": "O 73%, N 23%; shifts NO₂ groups"}, {"frequency_cm-1": 218, "symmetry": "B2", "area_percent_of_strongest": "<1", "kinetic_energy_and_motion": "O 61%, Na 34%"}, {"frequency_cm-1": 244, "symmetry": "A1", "area_percent_of_strongest": 2, "kinetic_energy_and_motion": "O 43%, Ag 29%, N 15%; shifts NO₂ groups"}, {"frequency_cm-1": 261, "symmetry": "A2", "area_percent_of_strongest": "<1", "kinetic_energy_and_motion": "O 52%, Ag 26%, N 19%; shifts NO₂ groups"}, {"frequency_cm-1": 298, "symmetry": "B1", "area_percent_of_strongest": 6, "kinetic_energy_and_motion": "N 67%, O 31%; turns NO₂ groups"}, {"frequency_cm-1": 305, "symmetry": "B2", "area_percent_of_strongest": 3, "kinetic_energy_and_motion": "N 73%, O 27%; turns NO₂ groups"}, {"frequency_cm-1": 351, "symmetry": "B1", "area_percent_of_strongest": 1, "kinetic_energy_and_motion": "N 61%, O 38%; turns NO₂ groups"}, {"frequency_cm-1": 351, "symmetry": "B2", "area_percent_of_strongest": 3, "kinetic_energy_and_motion": "N 57%, O 42%; turns NO₂ groups"}, {"frequency_cm-1": 838, "symmetry": "A1", "area_percent_of_strongest": 10, "kinetic_energy_and_motion": "O 80%, N 20%; bends NO₂ groups"}, {"frequency_cm-1": 841, "symmetry": "A2", "area_percent_of_strongest": 1, "kinetic_energy_and_motion": "O 80%, N 19%; bends NO₂ groups"}, {"frequency_cm-1": 874, "symmetry": "A2", "area_percent_of_strongest": "<1", "kinetic_energy_and_motion": "O 81%, N 19%; bends NO₂ groups"}, {"frequency_cm-1": 874, "symmetry": "A1", "area_percent_of_strongest": "<1", "kinetic_energy_and_motion": "O 81%, N 19%; bends NO₂ groups"}, {"frequency_cm-1": 1248, "symmetry": "B2", "area_percent_of_strongest": "<1", "kinetic_energy_and_motion": "N 63%, O 37%; stretches N–O antisymmetrically"}, {"frequency_cm-1": 1272, "symmetry": "B1", "area_percent_of_strongest": "<1", "kinetic_energy_and_motion": "N 62%, O 38%; stretches N–O antisymmetrically"}, {"frequency_cm-1": 1290, "symmetry": "B2", "area_percent_of_strongest": "<1", "kinetic_energy_and_motion": "N 63%, O 37%; stretches N–O antisymmetrically"}, {"frequency_cm-1": 1324, "symmetry": "B1", "area_percent_of_strongest": "<1", "kinetic_energy_and_motion": "N 62%, O 38%; stretches N–O antisymmetrically"}, {"frequency_cm-1": 1335, "symmetry": "A1", "area_percent_of_strongest": 9, "kinetic_energy_and_motion": "N 52%, O 48%; stretches N–O symmetrically"}, {"frequency_cm-1": 1338, "symmetry": "A2", "area_percent_of_strongest": 10, "kinetic_energy_and_motion": "N 52%, O 48%; stretches N–O symmetrically"}, {"frequency_cm-1": 1341, "symmetry": "A2", "area_percent_of_strongest": 4, "kinetic_energy_and_motion": "N 53%, O 47%; stretches N–O symmetrically"}, {"frequency_cm-1": 1346, "symmetry": "A1", "area_percent_of_strongest": 20, "kinetic_energy_and_motion": "N 53%, O 47%; stretches N–O symmetrically"}], "optical_modes_by_where_symmetry_allows_them": {"Raman": "10A2", "Raman and infrared": "9A1 + 13B1 + 13B2"}, "mean_electronic_permittivity": 2.82}, "structure": {"cell": {"a": 7.506, "b": 11.03, "c": 10.603}, "sites": [["Na", "8a", 0, 0, 0], ["Ag", "8a", 0, 0, 0.4864], ["N", "8a", 0, 0, 0.2782], ["N", "8a", 0, 0, 0.7559], ["O", "16b", 0.0383, 0.4084, 0.1913], ["O", "16b", 0.0303, 0.0939, 0.2156]], "relaxed_in": "r²SCAN", "starting_structure": "a measured one from the Crystallography Open Database"}, "ground_state": {"method": "r²SCAN", "program": "dft", "energy_above_hull_meV_per_atom": 143, "magnetic_order": "none"}, "notes_on_the_results": {"notes": ["Its lines under 50 cm⁻¹ aren't counted among the strongest, in the shares or in the efficiencies. They lie close to the laser's own line, and their areas go nearly as the inverse square of an unsure frequency. As calculated, and in percent of the strongest line above 50 cm⁻¹, those areas are 4 at 37, 1 at 45 and under 1 at 49 cm⁻¹.", "The line at 117 cm⁻¹ is 79% as strong as the strongest, so the calculation's error could make them change places.", "In the vibration at 111 cm⁻¹, with the largest move of an atom taken as 0.1 Å, the first-order changes of length include −0.04 to +0.04 Å for Na–O (2.41 to 2.52 Å long, and changing most at 2.44) and −0.09 to +0.09 Å for Ag–O (2.41 to 2.82 Å long, and changing most at 2.82).", "For the three strongest lines above 50 cm⁻¹, the sites with at least 15% of the kinetic energy are: O1 (76%) and O2 (24%) in the A2 line at 111 cm⁻¹; O2 (76%) and O1 (16%) in the A1 line at 117 cm⁻¹; O2 (67%) and O1 (24%) in the A2 line at 131 cm⁻¹. An element's sites are numbered in the structure's order.", "With a least direct gap of only 2.49 eV in r²SCAN, the Raman strengths are rough, and in our test a gap of 1.2 eV gave ZnO the wrong strongest line. They grow fast as a gap narrows, so any error in the gap shows in them, and a laser of 2.33 eV that is near the real gap, or above it, gives other strengths, by resonance.", "Polar modes are given at their transverse frequencies, with only the Raman area that is scattered within about 15 cm⁻¹ of those. Their longitudinal and oblique waves scatter at other frequencies, up to 1380 cm⁻¹, and are left out of the lines, the total and the shares."]}, "run_times": {"this_property": ["r²SCAN DFPT Γ-point phonons, permittivity and Born charges with their ground state (16 atoms, 72 k-points, further k-points of its own for the field's response): 53 s on 16 vCPUs (Intel Xeon).", "r²SCAN DFPT Raman tensors and χ⁽²⁾ with their ground state (16 atoms, 4×4×4 k-mesh, further k-points of its own for the field's response): 54 s on 16 vCPUs (Intel Xeon).", "Together these used 29 vCPU-minutes."]}}